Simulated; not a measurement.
{"formula": "MgPdAu6", "space_group": "Fmmm", "property": "orbital make-up of the electronic states", "method": {"name": "r²SCAN, with Löwdin's projections of the states", "program": "our DFT code", "known_error": "In our tests on 61 crystals, our DFT code and VASP agreed within 0.05 eV on a centre and 1 point on a share nine times in ten, but another choice of orbitals often changes a share by 10 to 60% of itself, and typically moves a centre by 0.1 eV, or by 0.3 for an early metal's d and 0.7 for a metal's p."}, "notes": ["Our DFT code projects the states on free atoms' orbitals, made orthogonal by Löwdin's method, and our own script averages over energy, so counts and shares are approximate.", "A shell's centre is the mean energy of the middle 80% of its filled states, over all its element's atoms, and its marks are the means around their 10% and 90% points. Its count includes its share of the bonds, so a formally empty shell has one too.", "Energies are from the Fermi level, and states are counted down to −12 eV. A shell may have gaps between its marks, so its centre is a mean and needn't be a level. Weight in a distant band can pull a mark far out, and the centre too.", "Densities of states are of both spins, and are converged to about 5%, except beside narrow peaks and in dips. Those at the Fermi level are averaged over about 0.1 eV, so beside a steep edge they take in its tail.", "These states are calculated without spin–orbit coupling, which would split Au 5d."], "caution": "Some of these results are doubtful; see the notes after them.", "structure": {"cell": {"a": 5.768, "b": 8.113, "c": 11.663}, "sites": [["Mg", "4a", 0, 0, 0], ["Pd", "4b", 0, 0, 0.5], ["Au", "8i", 0, 0, 0.2518], ["Au", "16j", 0.25, 0.25, 0.1219]], "relaxed_in": "r²SCAN", "starting_structure": "a calculated one from the Alexandria database"}, "values": {"filled_shells": {"Pd 4d": {"electrons_per_atom": 9.5, "centre_eV": -2.41, "lower_mark_eV": -5.0, "upper_mark_eV": -1.2}, "Au 5d": {"electrons_per_atom": 9.8, "centre_eV": -4.47, "lower_mark_eV": -6.3, "upper_mark_eV": -2.4}}, "states_at_the_fermi_level_per_eV_per_atom": 0.3, "mean_states_per_eV_per_atom_in_ranges_from_the_fermi_level": {"−1.5 to 0 eV": 0.42, "−0.3 to 0 eV": 0.32, "0 to 0.3 eV": 0.29, "0 to 1.5 eV": 0.27}, "shares_at_the_fermi_level_percent": {"Au 5d": 21, "Pd 4d": 13, "the rest": 65}, "states_at_the_fermi_level_per_eV_per_atom_of_its_element": {"Pd 4d": 0.31, "Au 5d": 0.085}}, "ground_state": {"method": "r²SCAN", "program": "our DFT code", "energy_above_hull_meV_per_atom": 19, "magnetic_order": "none"}, "notes_on_the_results": {"notes": ["Within 1.5 eV of the Fermi level the density of states, per eV and atom and averaged over about 0.1 eV, is highest (0.97) at the lower end of that range. Within 1.5 eV of the Fermi level it is lowest (0.23) at the upper end of that range.", "The rest of the states lies in shells that aren't named, such as most elements' outer s, or in no orbital, as between the atoms. At the Fermi level it is so large that the named shells are a poor description. Most metals' empty p shells aren't projected on, so their neighbours' counts and shares take in part of that weight.", "The remaining notes are on the crystal's structure and ground state.", "Another structure of this formula, one built by analogy with a form of MgPtAu₆, in space group I4/mmm, lies 13 meV per atom below the crystal."]}, "run_times": {"this_property": ["Our DFT code, r²SCAN single point with density of states (8 atoms, 8×8×8 k-mesh, 15×15×15 k-mesh for the density of states): 28 s on 16 vCPUs (AMD EPYC)."]}}